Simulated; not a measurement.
{"formula": "Cu3In2(PO4)4", "space_group": "P2_1/c", "property": "magnetic ground state among collinear orders", "method": {"name": "r²SCAN+U (U = 3 eV on Cu)", "program": "dft", "known_error": "It can choose the wrong order, or give one to a crystal that really has none, and on three antiferromagnets of divalent Cu in our tests, r²SCAN with a U made the strongest coupling 1.3 to 1.9 times the measured one. Its competing phases and elements may have used one too. Put on one zero, their energies agreed within 0.13 meV per atom in nine of ten, but about one magnetic run in fifty ended in another state."}, "notes": ["The moments are spins alone, and a site's is that within a sphere whose radius is about 0.4 of its atom's shortest bond.", "A label such as Cu1 counts that element's sites, in the structure's order.", "In our tests on ten oxides and oxychlorides of divalent Cu, the gap in r²SCAN with a U missed measured ones by 0.4 eV on average, and was from 1.0 too narrow to 0.4 too wide."], "caution": "Some of these results are doubtful; see the notes after them.", "structure": {"cell": {"a": 8.927, "b": 8.843, "c": 7.885, "beta": 107.99}, "sites": [["Cu", "2a", 0, 0, 0], ["Cu", "4e", 0.4062, 0.1281, 0.3901], ["In", "4e", 0.2446, 0.5006, 0.2471], ["P", "4e", 0.087, 0.1884, 0.3567], ["P", "4e", 0.4006, 0.6622, 0.6596], ["O", "4e", 0.061, 0.6397, 0.1037], ["O", "4e", 0.0874, 0.1357, 0.8428], ["O", "4e", 0.112, 0.126, 0.1881], ["O", "4e", 0.2381, 0.1342, 0.5088], ["O", "4e", 0.2663, 0.61, 0.5014], ["O", "4e", 0.4041, 0.6627, 0.1905], ["O", "4e", 0.4058, 0.5843, 0.834], ["O", "4e", 0.4376, 0.1467, 0.8809]], "relaxed_in": "r²SCAN+U (U = 3 eV on Cu)", "starting_structure": "a measured one from the Crystallography Open Database"}, "values": {"magnetic_order": "antiferromagnetic", "kind_of_order_is_decided_in_this_method": true, "net_moment_μB_per_formula_unit": 0.0, "site_moments_μB": {"Cu1": [0.75, -0.75], "Cu2": [0.73, -0.73], "O2": [0.04, -0.04], "O3": [0.03, -0.03], "O4": [0.05, -0.05], "O6": [0.06, -0.06], "O7": [0.03, -0.03], "O8": [0.05, -0.05]}, "list_of_orders": [{"order": "the ground state's order (spins opposed in none of the Cu2–Cu2 pairs at 3.02 Å, none of the Cu1–Cu2 pairs at 4.12 Å and all of the Cu2–Cu2 pairs at 4.49 Å)", "energy_meV_per_magnetic_atom": -3.7}, {"order": "spins opposed in all of the Cu2–Cu2 pairs at 3.02 Å, half of the Cu1–Cu2 pairs at 4.12 Å and none of the Cu2–Cu2 pairs at 4.49 Å", "energy_meV_per_magnetic_atom": -3.6}, {"order": "spins opposed in none of the Cu2–Cu2 pairs at 3.02 Å, all of the Cu1–Cu2 pairs at 4.12 Å and all of the Cu2–Cu2 pairs at 4.49 Å", "energy_meV_per_magnetic_atom": -3.2}, {"order": "parallel spins", "energy_meV_per_magnetic_atom": 0}]}, "ground_state": {"method": "r²SCAN+U", "program": "dft", "energy_above_hull_meV_per_atom": 2}, "notes_on_the_results": {"notes": ["By their coarse meshes of k-points, the list's energies can be several meV off.", "Spins are parallel out to 4.12 Å, and opposed in all of the Cu2–Cu2 pairs at 4.49 Å and in all of the Cu1–Cu2 pairs at 5.16 Å. The spins form alternating (1 0 −1) layers, 3.4 Å apart.", "This is the lowest state found from 20 collinear starts. The list's distances and energies, per Cu, are from rougher runs with fewer k-points, on the structure relaxed from parallel spins. With the full k-points, and relaxed only where that promised a gain, this state lies 3.7 meV per Cu below parallel spins. Relaxing this order promised next to no gain, so its structure is the one to which the parallel start relaxed. The list leaves out further states, from −2.9 up.", "The electrons with a U may settle in several states, and this is the lowest that a search found in this cell."]}}